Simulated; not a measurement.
{"formula": "Sr2CaBiN", "space_group": "P4/mmm", "property": "lattice thermal conductivity", "of": {"temperature_K": 300}, "method": {"name": "the phonons' Boltzmann equation with three-phonon, four-phonon and isotope scattering, and wave-like tunnelling between branches, on forces from r²SCAN+rVV10", "program": "The DFT code, phono3py 4.13 and FourPhonon 1.3, with our own scripts for the force constants", "known_error": "In our test of r²SCAN near 300 K on 44 crystals that are bonded in three dimensions, it lay typically 13% above single crystals' measured values and 50% above polycrystals', and one in ten was off by a factor of 2."}, "notes": ["Sr and Ca are ordered here on sites with like surroundings, over which a real sample may mix them at random. The conductivity is the ordered model's. Scattering by disorder is left out, so the disordered alloy's may be several times lower, above all where it mixes unlike masses.", "The conductivity is a mean over directions, for the perfect lattice as it is at 0 K, whether or not that survives to this temperature.", "The force constants were fitted to the forces in 102 randomly displaced supercells, with Born charges found by perturbation theory with r²SCAN.", "The strongest bonds set the cubic forces' share, which says little of a loosely held atom.", "The carriers' medians are weighted by the heat that each mode carries, and that of the free path needn't be the product of the other two. These medians follow whichever modes still carry the heat, so more scattering can raise them.", "Branches are counted from the lowest at each wavevector.", "The phonons' mesh has 2,535 wavevectors, and a listed mode's share of the heat is that of all its equivalent wavevectors together. The modes nearest Γ also stand for the longer waves that the mesh misses, so their shares, and those of the lowest frequencies, depend on the mesh.", "Tunnelling between branches is in the conductivity, and is left out of the shares of the heat and of the medians.", "Wavevectors q are in the reciprocal axes of the conventional cell.", "The vibrations are calculated without spin–orbit coupling, which can shift them with such heavy atoms.", "The remaining notes are on the crystal's structure and ground state.", "The ground state's two gaps alone don't show whether spin–orbit coupling has inverted the bands.", "Without spin–orbit coupling, the gap in r²SCAN+rVV10 of a compound of Pb, Bi or Po can be far wider than the real one, as it is in PbTe and Bi₂Te₃.", "With spin–orbit coupling a gap in r²SCAN+rVV10 is usually too narrow, unless the bands are inverted, so it needn't be nearer the real one than the gap without."], "caution": "Some of these results are doubtful; see the notes after them.", "values": {"conductivity_W_per_m_K": 3.4, "conductivity_by_axis_W_per_m_K": {"a": 3.2, "b": 3.2, "c": 3.7}, "isotopically_pure_conductivity_W_per_m_K": 3.4, "conductivity_in_100_nm_grains_W_per_m_K": 2.8, "conductivity_by_axis_within_one_100_nm_grain_W_per_m_K": {"a": 2.6, "b": 2.6, "c": 3.1}, "frequency_below_which_heat_is_carried_in_100_nm_grains_cm-1": {"50%": 87, "90%": 315}, "percent_of_heat_by_the_lowest_three_branches_in_100_nm_grains": 41, "lattice_thermal_diffusivity_mm2_per_s": 2.3, "isochoric_heat_capacity_MJ_per_m3_K": 1.47, "heat_carriers": {"median_free_path_nm": 6.8, "median_speed_km_per_s": 2.0, "median_lifetime_ps": 5.5, "percent_of_heat_capacity_that_carries_half_the_heat": 8.9}, "frequency_below_which_heat_is_carried_cm-1": {"50%": 74, "90%": 298}, "percent_of_heat_by_frequency_cm-1": {"0 to 50": 37, "50 to 100": 29, "100 to 150": 13, "150 to 200": 6, "200 to 250": 3, "250 to 300": 2, "300 to 350": 6, "over 350": 4}, "percent_of_heat_by_branch": {"1": 16, "2": 17, "3": 16, "4": 3, "5": 7, "6": 6, "7 to 15": 34}, "modes_that_carry_the_most_heat": [{"branch": 3, "at": "q = (1/13, 0, 1/15)", "equivalent_wavevectors": 8, "frequency_cm-1": 30, "speed_km_per_s": 4.0, "lifetime_ps": 30, "percent_of_heat": 2.3}, {"branch": 3, "at": "q = (1/13, 1/13, 1/15)", "equivalent_wavevectors": 8, "frequency_cm-1": 35, "speed_km_per_s": 3.7, "lifetime_ps": 29, "percent_of_heat": 1.7}, {"branch": 3, "at": "q = (1/13, 1/13, 0)", "equivalent_wavevectors": 4, "frequency_cm-1": 29, "speed_km_per_s": 3.7, "lifetime_ps": 48, "percent_of_heat": 1.6}, {"branch": 1, "at": "q = (1/13, 0, 1/15)", "equivalent_wavevectors": 8, "frequency_cm-1": 18, "speed_km_per_s": 2.6, "lifetime_ps": 51, "percent_of_heat": 1.6}, {"branch": 1, "at": "q = (1/13, 0, 0)", "equivalent_wavevectors": 4, "frequency_cm-1": 12, "speed_km_per_s": 2.4, "lifetime_ps": 80, "percent_of_heat": 1.4}, {"branch": 2, "at": "q = (1/13, 0, 0)", "equivalent_wavevectors": 4, "frequency_cm-1": 14, "speed_km_per_s": 2.9, "lifetime_ps": 57, "percent_of_heat": 1.3}, {"branch": 3, "at": "q = (1/13, 0, 0)", "equivalent_wavevectors": 4, "frequency_cm-1": 22, "speed_km_per_s": 4.2, "lifetime_ps": 22, "percent_of_heat": 1.1}, {"branch": 3, "at": "q = (2/13, 1/13, 1/15)", "equivalent_wavevectors": 16, "frequency_cm-1": 47, "speed_km_per_s": 2.9, "lifetime_ps": 16, "percent_of_heat": 1.0}], "heat_capacity_weighted_anharmonic_linewidth_percent_of_frequency": 2.4, "cubic_forces_at_classical_thermal_displacements_percent_of_harmonic": 16, "four_phonon_percent_of_heat_carrying_phonons_scattering": 13, "tunnelling_percent_of_conductivity": 4}, "structure": {"cell": {"a": 5.196, "c": 4.903}, "sites": [["Sr", "2e", 0, 0.5, 0.5], ["Ca", "1a", 0, 0, 0], ["Bi", "1c", 0.5, 0.5, 0], ["N", "1b", 0, 0, 0.5]], "relaxed_in": "r²SCAN+rVV10", "starting_structure": "a calculated one from the Alexandria database"}, "ground_state": {"method": "r²SCAN+rVV10", "program": "dft", "energy_above_hull_meV_per_atom": 16, "magnetic_order": "none"}, "notes_on_the_results": {"notes": ["The conductivity would be 17% higher without four-phonon scattering, and 4% lower in the relaxation-time approximation.", "Our own correction for the longest sound waves, which phono3py's mesh samples poorly, gives 6% of the conductivity.", "The grains' walls are taken to scatter every phonon. The conductivity in grains includes 0.14 W/(m K) of tunnelling, which was calculated again with the walls' scattering added to the modes' widths. The values by axis within one grain include tunnelling.", "Tunnelling isn't calculated again for the mean values without four-phonon scattering and with one isotope of each element, but is held at 0.14 W/(m K).", "By the fitted force constants, the lowest optical mode at Γ is 73 cm⁻¹, moving the atoms mostly perpendicular to c, with 46% of its kinetic energy on Bi, 27% on Sr and 25% on Ca; and the lowest mode of the waves that double the cell, at A, is 33 cm⁻¹, with 43% of its kinetic energy on Sr, 30% on Bi and 27% on Ca. Under 40 cm⁻¹ the fit can be off by tens of cm⁻¹, and can hide a weak instability. A mode can be low because its atoms are heavy, so these shares needn't show which atom is held most loosely.", "A separate calculation of its harmonic spectrum, by frozen waves, found no imaginary mode at its own wavevectors."]}, "run_times": {"this_property": ["Drawing of randomly displaced supercells: 1 s on 4 vCPUs (AMD EPYC).", "r²SCAN+rVV10 single point, 106 runs: from 9 s (20 atoms, 3×3×3 k-mesh) to 56 s (30 atoms, 30 k-points) on 16 vCPUs, summing to 32 min.", "r²SCAN DFPT permittivity and Born charges with their ground state (5 atoms, 288 k-points, 2,048-point k-mesh for the density and further k-points of its own for the field's response): 29 s on 16 vCPUs (AMD EPYC).", "phono3py and FourPhonon, phonon Boltzmann transport with three-phonon scattering and randomly sampled four-phonon processes, after a fit of force constants to given forces (5 atoms, 2,535 three-phonon q-points): 4.2 min on 16 vCPUs (Intel Xeon).", "Together these used 9.9 vCPU-hours."]}}